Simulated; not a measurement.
{"formula": "Y4COS2", "space_group": "P2/m", "property": "electric field gradients and quadrupole couplings", "method": {"name": "r²SCAN", "program": "dft", "known_error": "In our tests on 74 crystals, 83 quadrupole couplings of various elements lay typically 10% from the measured ones, and within 25% four times in five, though small ones can be far off."}, "notes": ["The gradients are for atoms at rest. Vzz is the tensor's principal value of largest size. A coupling is the size of eQVzz/h, for the isotope's tabulated quadrupole moment Q (Stone, IAEA, INDC(NDS)-0833, 2021). A site's number counts its element's sites in the structure's order.", "At Y1, Y2, C, S1 and S2, a coarser mesh of k-points may change the gradient by up to a quarter, or by 0.04 × 10²¹ V/m² where it is small."], "structure": {"cell": {"a": 6.327, "b": 3.677, "c": 6.581, "beta": 108.7}, "sites": [["Y", "2m", 0.2538, 0, 0.785], ["Y", "2n", 0.2334, 0.5, 0.2128], ["C", "1a", 0, 0, 0], ["O", "1e", 0.5, 0.5, 0], ["S", "1f", 0, 0.5, 0.5], ["S", "1g", 0.5, 0, 0.5]], "relaxed_in": "r²SCAN", "starting_structure": "a calculated one from the Alexandria database"}, "values": {"sites": {"Y1": {"Vzz_1e21_V_per_m2": -8.42, "asymmetry": 0.11}, "Y2": {"Vzz_1e21_V_per_m2": 7.63, "asymmetry": 0.18}, "C": {"Vzz_1e21_V_per_m2": -0.2, "asymmetry": 0.62}, "O": {"Vzz_1e21_V_per_m2": 0.9, "asymmetry": 0.61, "Vzz_axis": "along b", "isotope": "17O", "quadrupole_coupling_size_MHz": 0.555, "highest_NQR_line_MHz": 0.157}, "S1": {"Vzz_1e21_V_per_m2": 1.91, "asymmetry": 0.3, "isotope": "33S", "quadrupole_coupling_size_MHz": 3.21, "highest_NQR_line_MHz": 1.63}, "S2": {"Vzz_1e21_V_per_m2": 2.2, "asymmetry": 0.25, "isotope": "33S", "quadrupole_coupling_size_MHz": 3.7, "highest_NQR_line_MHz": 1.87}}}, "ground_state": {"method": "r²SCAN", "program": "dft", "energy_above_hull_meV_per_atom": 70, "magnetic_order": "none"}, "notes_on_the_results": {"notes": ["By Löwdin's projections, O's p orbital along the axis of Vzz holds 1.65 electrons, and the two across it 1.67 each on average. These counts move charge from anions to cations, so they compare only between sites with like neighbours, and to about 0.03 electron. In our tests an imbalance of under 0.2 electron followed the gradient poorly."]}, "run_times": {"this_property": ["r²SCAN single point with electric field gradients, 2 runs (8 atoms): 12 s (1,260 k-points) and 30 s (2,662 k-points) on 16 vCPUs (AMD EPYC).", "r²SCAN single point (8 atoms, 616 k-points): 13 s on 16 vCPUs (AMD EPYC).", "Together these used 15 vCPU-minutes."]}}